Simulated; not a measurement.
{"formula": "Th3Si2", "space_group": "P4/mbm", "property": "relaxed structure and ground state", "method": {"name": "LAK", "program": "VASP 6.6.1", "in_general": "The crystal is relaxed with density functional theory in VASP, a plane-wave PAW code, using LAK, a meta-GGA functional, with spin. DFT starts from a learned potential's guess (PET-MAD or PET-OMat) where that lies near the starting structure, and from the starting structure too where the guess goes far. A few collinear magnetic orders are tried wherever a moment survives, and the relaxation keeps the starting symmetry unless such an order lowers it. All this is at 0 K, for perfectly ordered crystals, without zero-point energy, spin–orbit coupling, a Hubbard U or long-range dispersion forces. VASP gives the energies, forces and stresses, and our own optimiser moves the atoms and the cell, with the stress corrected for the finite cutoff."}, "notes": ["Thorium has no stable isotope, so this crystal is radioactive."], "structure": {"cell": {"a": 7.928, "c": 4.249}, "sites": [["Th", "2a", 0, 0, 0], ["Th", "4h", 0.1789, 0.6789, 0.5], ["Si", "4g", 0.3866, 0.8866, 0]], "relaxed_in": "LAK", "starting_structure": "a calculated one from the Materials Project", "before_relaxation": {"space_group": "P4/mbm", "cell": {"a": 7.867, "c": 4.156}, "sites": [["Th", "2a", 0, 0, 0], ["Th", "4h", 0.1811, 0.6811, 0.5], ["Si", "4g", 0.3875, 0.8875, 0]]}}, "values": {"volume_Å3_per_atom": 26.71, "density_g_per_cm3": 9.35, "formation_energy_eV_per_atom": -0.666, "band_gap_eV": 0.0, "magnetic_order": "antiferromagnetic", "net_spin_moment_μB_per_formula_unit": 0.0, "largest_atomic_spin_moment_μB": 0.28}, "notes_on_the_results": {"notes": ["Relaxed Th₃Si₂: space group P4/mbm, 10 atoms in the primitive cell, 26.71 Å³ per atom, 9.35 g/cm³", "Neighbours: Th1 has 4 Si at 3.19 Å and 8 Th at 3.61 Å. Th2 has 6 Si (2 at 3.15 and 4 at 3.19 Å) and 9 Th (4 at 3.61, 1 at 4.01 and 4 at 4.12 Å). Si has 1 Si at 2.54 Å and 8 Th (2 at 3.15 and 6 at 3.19 Å).", "Formation energy: −0.666 eV per atom, from fcc Th (space group Fm-3m) and Si (space group Fd-3m).", "Magnetism: antiferromagnetic, with no net moment. Spins are opposed in all of the Th1–Th1 pairs at 4.25 Å and in none at 5.61 Å. The spins form alternating (001) layers, 4.2 Å apart. The moments within atomic spheres, whose radii are about 0.4 of each atom's shortest bond and so grow with it, are Th1 ±0.28 μB. DFT often gives a metal weak moments that the real one lacks, so these may not be real.", "This is the lowest state found from seven collinear starts. On the structure relaxed from parallel spins, rougher runs with fewer k-points give the states these energies in meV per magnetic atom, by the share of Th1–Th1 pairs that are opposed: this order (all at 4.26 Å and none at 5.60 Å), −14.4; all at 4.26 Å and all at 5.60 Å, −8.5; all at 4.26 Å and half at 5.60 Å, −5.8; none at 4.26 Å and half at 5.60 Å (0.2 μB on Th), −1.2; parallel (0.2 μB on Th), 0. With each relaxed and with the full k-points, this state lies 8.9 meV per magnetic atom below parallel spins. The list leaves out the state without moments, which lies at +5.9. The atoms that count as magnetic here are 1/3 of the Th.", "Band gap (LAK): none, so it is a metal. The density of states at the Fermi level, averaged over about 0.1 eV, is 0.69 per eV per atom."]}, "run_times": {"this_calculation": ["The learned potential PET-MAD, first guess at the structure, which DFT may not use (10 atoms): 13 s on 4 vCPUs (AMD EPYC).", "VASP, LAK single point, 8 runs (light settings): from 2.2 min (10 atoms, 80 k-points) to 30 min (20 atoms, 54 k-points, spin-polarised) on 4 vCPUs (AMD EPYC), summing to 87 min.", "VASP, LAK single point, 5 runs (spin-polarised): from 5.2 min (10 atoms, 192 k-points) to 18 min (20 atoms, 96 k-points) on 16 vCPUs, summing to 58 min.", "The learned potential PET-OMat, finite-difference Hessian to precondition DFT's relaxation, 2 runs: 11 s (20 atoms) and 13 s (10 atoms) on 4 vCPUs.", "VASP, LAK relaxation, 2 runs (spin-polarised): 8.0 min (10 atoms, 80 k-points, 4 steps) and 36 min (20 atoms, 96 k-points, 3 steps) on 16 vCPUs (AMD EPYC).", "VASP, LAK single point with band energies (20 atoms, 96 k-points, bands at 46 k-points, spin-polarised): 41 min on 16 vCPUs (AMD EPYC).", "Together these used 44 vCPU-hours."]}}